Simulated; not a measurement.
{"material": "amorphous SiO₂/largely crystalline HfO₂ with an oxide layer of Tl, at 10.9×10¹⁴ cations/cm²", "family": "thinner and thicker dipole layers between amorphous silica and largely crystalline hafnia", "design": {"dopant": "Tl", "codopant": null, "share": 50, "cations": 12}, "added_cations_1e14_per_cm2": {"Tl": 10.88}, "method": "Learned potentials made this structure. NEP89 quenched the two films, and PET-MAD relaxed them, and then, with every mass set to 25 u, melted the middle of the stack at 5000 K, held it at 3200 K for 4.5 ps, cooled it to 1400 K in 9 ps and then to 100 K, and relaxed it. r²SCAN at 500 eV (PAW, Γ point, dipole correction) then relaxed it for up to 12 steps, towards 0.12 eV/Å. Atoms tagged 0 stayed where the potentials put them, and those tagged 2 moved as one body. The undoped stacks' and crystalline oxides' values were calculated beforehand in the DFT code, with the same PAW files. A threshold shift is the vacuum step of a blank, which is the same stack with a layer of HfO₂, less this stack's. The blank's layer has as many cations as this one. What HSE06 adds to the blank is taken from a blank with eight. No cell was tested for whether bonds still join the silica to the hafnia.", "check_against_measurements": "At this dose the method failed its check. With La, Al and Y, mean shifts from the blank were 0.37 V off, where predicting no shift gives 0.29, though the three came out in the measured order. From the stack with no layer, which wasn't the check's zero, they were 0.20 V off. The measured values were interpolated or scaled from other doses, and the other elements and quantities are unchecked at this one. No measured shift was compared for Tl.", "limits": "There is no silicon channel, gate metal or fixed charge, and the layer was put at the interface by hand. The potentials have no explicit long-range electrostatics. PET-MAD's energies favour large dipoles more than r²SCAN's do, so it probably exaggerates differences between layers. The slab's free faces can set its gap. The melt's height is fixed by an assumed volume for each oxide, which the added thickness mostly repeats.", "note": "This is one small glass. Its step scatters from glass to glass by 0.6 to 1.2 V, depending on the layer, so only the mean of many is a prediction. A state's shares are as the DFT code divides it among the atoms, and another division would give other shares.", "zero_of_the_shifts": "The blank only adds HfO₂ to HfO₂, which should shift nothing, yet its vacuum step lies 0.41 ± 0.05 V from that of the stack with no layer, for an unknown cause. So the zero of these shifts is unsure by about that much, and those from the blank were mostly more negative than the measured ones.", "threshold_shift_of_all_cells_V": {"mean": -1.462, "standard_error": 0.076, "cells": 119, "mean_from_the_stack_with_no_layer": -1.042}, "r2SCAN": {"vacuum_step_hafnia_less_silica_eV": 0.178, "slab_gap_eV": 2.929, "highest_filled_state_shares": {"Si": 0.02, "O": 0.52, "Hf": 0.02, "Tl": 0.45}, "lowest_empty_state_shares": {"Si": 0.01, "O": 0.25, "Hf": 0.02, "Tl": 0.72}, "threshold_shift_V": -1.904, "largest_force_left_eV_per_angstrom": 0.966, "dopants": {"Tl": {"effective_coordination_number": 3.28, "oxygen_bond_angstrom": 2.539, "share_of_its_oxygens_on_Si": 0.64, "share_of_its_oxygens_on_Hf": 0.36}}, "Si_O_Si_bridges": 45, "oxygens_on_one_Si": 6, "O_O_bonds": 0}, "structure_from_the_learned_potentials": {"cell_angstrom": [10.5, 10.5, 31.0], "elements": "Si Si O O O O Si Si O Si Si Si O O Si O O O O O Si Si Si O Si Si O O Si Si O Si O O O O O Si Si O O O O O O O O O O O Si O Si O O O Si O O O Si O O O O O O O O Si Si O O O O O O O O Hf Hf O Hf Hf O O Hf O O Hf Hf O O O Hf O O O O O O O Hf O O Hf Hf Hf Hf O O Hf Hf O O O Hf Hf O O O O O O Hf O O Hf Hf O O O O Hf O O Hf O O O Hf O Hf O O O O O Tl Tl Tl O Tl Tl Tl Tl O Tl Tl Tl Tl Tl", "tags": "010100010111011111010101011000001110111100011011101101011010000110011010122222112222222112211212121211111112222112212221112122121212211111221111111111111111111111", "positions_angstrom": [[0.085, 1.847, 6.557], [0.966, 8.075, 9.548], [5.733, 1.923, 9.22], [1.92, 4.067, 11.551], [9.48, 2.924, 5.926], [9.494, 8.159, 6.497], [8.336, 3.964, 6.553], [1.692, 8.648, 12.384], [6.788, 7.422, 6.267], [3.266, 3.218, 11.726], [6.924, 1.636, 10.254], [1.524, 1.312, 13.187], [6.843, 3.628, 5.978], [0.762, 7.49, 12.988], [4.702, 7.792, 11.644], [1.578, 1.666, 14.714], [5.391, 6.376, 11.947], [8.148, 8.669, 10.879], [8.656, 5.58, 6.448], [5.666, 8.938, 12.222], [0.212, 9.227, 6.848], [0.342, 3.656, 11.69], [4.4, 2.756, 8.825], [0.329, 2.157, 12.387], [8.275, 7.118, 6.929], [8.574, 7.286, 10.111], [1.357, 8.963, 10.829], [4.267, 8.167, 5.486], [3.259, 9.254, 6.236], [3.869, 7.798, 8.604], [1.657, 8.867, 6.125], [5.261, 3.991, 6.239], [7.765, 10.32, 13.09], [7.842, 6.081, 10.912], [10.15, 6.02, 14.924], [4.216, 2.88, 5.614], [3.256, 8.094, 12.349], [7.188, 0.751, 14.356], [7.005, 6.135, 12.352], [3.683, 3.141, 10.163], [1.594, 2.156, 6.008], [10.28, 0.24, 6.361], [2.362, 7.375, 9.032], [4.651, 7.995, 10.004], [1.513, 10.132, 13.037], [8.092, 7.309, 8.549], [8.388, 1.555, 9.605], [2.882, 1.738, 12.308], [6.839, 2.841, 11.309], [3.715, 9.208, 7.806], [6.161, 3.293, 12.706], [6.573, 0.196, 10.823], [5.203, 6.975, 6.165], [6.95, 4.659, 13.089], [8.313, 3.641, 8.133], [8.425, 1.27, 15.221], [7.138, 9.534, 11.833], [0.012, 2.103, 8.159], [10.216, 7.126, 9.967], [4.516, 6.73, 7.605], [3.172, 1.799, 6.285], [5.078, 5.465, 5.539], [3.427, 1.845, 7.896], [10.299, 4.897, 12.588], [10.023, 3.543, 10.274], [3.462, 0.288, 5.729], [4.916, 3.97, 7.851], [4.578, 3.673, 12.548], [6.134, 10.417, 15.232], [9.313, 2.744, 9.027], [0.611, 5.941, 13.645], [0.502, 9.185, 8.467], [6.066, 2.23, 20.75], [4.338, 4.271, 23.702], [1.862, 2.516, 25.459], [4.671, 6.021, 25.513], [9.92, 2.514, 25.514], [1.862, 6.018, 25.46], [3.446, 0.792, 20.026], [9.234, 6.045, 19.833], [3.228, 9.518, 23.986], [7.11, 9.519, 25.458], [5.816, 7.767, 25.088], [0.564, 4.263, 25.089], [4.338, 0.769, 23.702], [1.81, 7.768, 23.501], [0.563, 7.764, 25.088], [5.201, 4.591, 20.717], [8.13, 7.834, 19.706], [0.566, 0.764, 25.089], [8.479, 9.517, 23.986], [4.542, 2.631, 18.169], [5.968, 9.853, 20.902], [9.59, 0.765, 23.701], [4.238, 2.73, 20.086], [7.061, 7.764, 23.501], [3.052, 9.391, 21.782], [1.862, 9.516, 25.459], [0.844, 0.364, 19.472], [7.112, 6.019, 25.461], [6.391, 2.111, 13.765], [0.509, 9.625, 21.62], [7.082, 4.099, 21.291], [8.29, 2.562, 21.91], [8.504, 0.569, 19.725], [1.668, 7.894, 21.463], [1.548, 4.134, 21.44], [3.227, 6.02, 23.986], [5.813, 0.767, 25.089], [4.67, 9.517, 25.513], [7.108, 2.516, 25.458], [4.265, 9.374, 19.949], [1.059, 7.465, 18.087], [9.921, 6.015, 25.511], [1.81, 4.267, 23.503], [2.692, 7.764, 19.578], [8.477, 2.514, 23.987], [8.478, 6.015, 23.986], [4.668, 2.52, 25.514], [8.323, 9.472, 21.871], [0.582, 2.432, 21.135], [2.732, 4.259, 19.789], [9.588, 4.263, 23.702], [10.318, 5.918, 18.163], [3.228, 2.519, 23.986], [7.06, 0.766, 23.502], [7.566, 7.277, 13.261], [5.813, 4.268, 25.09], [9.847, 9.562, 19.851], [7.058, 4.268, 23.503], [7.872, 6.058, 21.741], [1.811, 0.769, 23.501], [9.589, 7.766, 23.699], [6.996, 7.964, 21.335], [4.698, 9.495, 18.074], [2.755, 6.085, 21.798], [7.377, 0.797, 21.33], [3.053, 2.543, 21.881], [4.339, 7.769, 23.7], [9.92, 9.514, 25.513], [1.72, 0.783, 21.261], [0.176, 7.609, 20.169], [3.975, 5.974, 19.867], [2.101, 7.129, 16.537], [7.974, 4.473, 19.573], [10.305, 8.955, 17.962], [4.645, 5.916, 18.076], [2.054, 5.355, 14.025], [8.8, 3.802, 15.16], [3.841, 6.431, 15.086], [6.583, 0.804, 17.574], [5.199, 7.489, 20.532], [1.402, 4.529, 16.342], [6.014, 4.202, 17.196], [10.42, 0.02, 15.742], [2.603, 1.213, 17.416], [10.488, 5.232, 21.112], [9.92, 2.502, 18.86], [3.651, 0.11, 10.347], [8.72, 7.898, 15.154], [3.926, 9.739, 15.226], [6.205, 7.72, 17.367]]}, "structure_after_r2SCAN": {"cell_angstrom": [10.5, 10.5, 31.0], "elements": "Si Si O O O O Si Si O Si Si Si O O Si O O O O O Si Si Si O Si Si O O Si Si O Si O O O O O Si Si O O O O O O O O O O O Si O Si O O O Si O O O Si O O O O O O O O Si Si O O O O O O O O Hf Hf O Hf Hf O O Hf O O Hf Hf O O O Hf O O O O O O O Hf O O Hf Hf Hf Hf O O Hf Hf O O O Hf Hf O O O O O O Hf O O Hf Hf O O O O Hf O O Hf O O O Hf O Hf O O O O O Tl Tl Tl O Tl Tl Tl Tl O Tl Tl Tl Tl Tl", "tags": "010100010111011111010101011000001110111100011011101101011010000110011010122222112222222112211212121211111112222112212221112122121212211111221111111111111111111111", "positions_angstrom": [[0.085, 1.847, 6.557], [0.962, 8.063, 9.545], [5.733, 1.923, 9.22], [1.916, 4.024, 11.542], [9.48, 2.924, 5.926], [9.494, 8.159, 6.497], [8.336, 3.964, 6.553], [1.72, 8.588, 12.398], [6.788, 7.422, 6.267], [3.268, 3.196, 11.757], [6.931, 1.635, 10.237], [1.523, 1.24, 13.221], [6.843, 3.628, 5.978], [0.795, 7.436, 13.038], [4.762, 7.79, 11.634], [1.575, 1.575, 14.75], [5.479, 6.392, 11.934], [8.177, 8.669, 10.883], [8.656, 5.58, 6.448], [5.725, 8.942, 12.235], [0.212, 9.227, 6.848], [0.344, 3.584, 11.713], [4.4, 2.756, 8.825], [0.373, 2.073, 12.356], [8.275, 7.118, 6.929], [8.588, 7.283, 10.111], [1.33, 8.907, 10.856], [4.267, 8.167, 5.486], [3.259, 9.254, 6.236], [3.869, 7.798, 8.604], [1.657, 8.867, 6.125], [5.261, 3.991, 6.239], [7.86, 10.387, 13.03], [7.905, 6.091, 10.962], [10.125, 5.923, 14.931], [4.216, 2.88, 5.614], [3.294, 8.061, 12.3], [7.473, 0.954, 14.267], [7.075, 6.141, 12.41], [3.679, 3.083, 10.178], [1.594, 2.156, 6.008], [10.28, 0.24, 6.361], [2.362, 7.375, 9.032], [4.68, 7.996, 9.993], [1.56, 10.074, 13.032], [8.092, 7.309, 8.549], [8.383, 1.54, 9.559], [2.905, 1.723, 12.374], [6.881, 2.845, 11.286], [3.715, 9.208, 7.806], [6.189, 3.294, 12.678], [6.573, 0.188, 10.794], [5.203, 6.975, 6.165], [6.988, 4.64, 13.097], [8.313, 3.641, 8.133], [8.72, 1.764, 14.753], [7.186, 9.573, 11.819], [0.012, 2.103, 8.159], [10.22, 7.1, 9.929], [4.516, 6.73, 7.605], [3.172, 1.799, 6.285], [5.078, 5.465, 5.539], [3.427, 1.845, 7.896], [10.319, 4.836, 12.597], [10.013, 3.505, 10.293], [3.462, 0.288, 5.729], [4.916, 3.97, 7.851], [4.606, 3.675, 12.516], [6.674, 10.607, 15.364], [9.313, 2.744, 9.027], [0.63, 5.85, 13.67], [0.502, 9.185, 8.467], [6.507, 2.07, 21.038], [4.767, 4.139, 24.082], [2.291, 2.383, 25.839], [5.1, 5.888, 25.893], [10.35, 2.381, 25.894], [2.291, 5.886, 25.84], [3.884, 0.616, 20.437], [9.69, 5.945, 20.266], [3.657, 9.385, 24.366], [7.54, 9.387, 25.838], [6.245, 7.634, 25.468], [0.993, 4.131, 25.469], [4.767, 0.636, 24.082], [2.24, 7.636, 23.881], [0.992, 7.632, 25.468], [5.648, 4.428, 21.051], [8.56, 7.681, 20.087], [0.996, 0.632, 25.469], [8.908, 9.384, 24.366], [4.762, 2.333, 18.482], [6.394, 9.695, 21.37], [10.02, 0.633, 24.081], [4.661, 2.573, 20.421], [7.49, 7.632, 23.881], [3.48, 9.215, 22.171], [2.291, 9.384, 25.839], [1.279, 0.337, 19.832], [7.541, 5.887, 25.841], [6.353, 2.062, 13.697], [0.958, 9.51, 21.941], [7.509, 3.959, 21.666], [8.703, 2.41, 22.285], [8.884, 0.405, 20.042], [2.068, 7.73, 21.83], [2.012, 4.029, 21.824], [3.656, 5.888, 24.366], [6.242, 0.634, 25.469], [5.099, 9.384, 25.893], [7.538, 2.384, 25.838], [4.731, 9.201, 20.398], [1.485, 7.339, 18.433], [10.35, 5.882, 25.891], [2.24, 4.135, 23.883], [3.121, 7.618, 19.958], [8.906, 2.382, 24.367], [8.907, 5.883, 24.366], [5.097, 2.388, 25.894], [8.773, 9.347, 22.25], [1.024, 2.34, 21.579], [3.178, 4.126, 20.158], [10.017, 4.13, 24.082], [10.719, 5.81, 18.546], [3.657, 2.387, 24.366], [7.49, 0.634, 23.882], [7.631, 7.227, 13.384], [6.242, 4.136, 25.47], [10.316, 9.484, 20.149], [7.487, 4.136, 23.883], [8.339, 5.928, 22.146], [2.24, 0.637, 23.881], [10.018, 7.634, 24.079], [7.454, 7.836, 21.728], [5.207, 9.387, 18.517], [3.252, 5.962, 22.184], [7.808, 0.658, 21.686], [3.52, 2.416, 22.243], [4.768, 7.636, 24.08], [10.35, 9.382, 25.893], [2.159, 0.672, 21.661], [0.605, 7.55, 20.476], [4.419, 5.83, 20.263], [2.323, 6.841, 16.791], [8.512, 4.331, 20.027], [10.835, 8.883, 18.256], [4.956, 5.807, 18.411], [2.093, 5.33, 14.04], [8.412, 4.285, 15.583], [3.825, 6.689, 14.998], [6.883, 0.758, 17.913], [5.668, 7.328, 20.899], [1.411, 4.524, 16.439], [5.044, 3.985, 16.883], [10.359, 0.975, 16.262], [3.056, 0.418, 17.907], [11.049, 5.288, 21.573], [10.348, 2.469, 19.303], [3.588, 0.126, 10.382], [9.079, 8.179, 15.054], [4.5, 10.097, 14.79], [6.504, 7.492, 17.667]]}, "run_times": ["melt and quench of 2 cells with the learned potential PET-MAD, 64 runs (162 atoms): 2,665 to 5,609 s each on 4 vCPUs (AMD EPYC, Intel Xeon).", "r²SCAN relaxation, 119 runs (162 atoms): 107 to 829 s each on 16 vCPUs (AMD EPYC, Intel Xeon).", "HSE06 single point, 4 runs (162 atoms): 426 to 900 s each on 16 vCPUs (AMD EPYC, Intel Xeon)."]}